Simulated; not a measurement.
{"material": "amorphous Si₅₀Ca₂₉B₂₁ oxynitride with 13% N", "nominal_atomic_percent": {"B": 8.38, "Ca": 11.57, "N": 7.81, "O": 52.3, "Si": 19.94}, "how_its_cells_were_made": "The learned potential PET-MAD-S 1.6 cooled 6 melts of about 99 atoms (starting temperature 3900 to 4400 K) at 110 to 120 K/ps, with its pressure corrected to DFT's, to 45% of their starting temperature, and then to 300 K in a few ps. VASP, in r²SCAN+rVV10 without spin, then relaxed each glass's atoms and volume at 0 K. Springs kept the hot anions from pairing. So fast a quench leaves more disorder than a real glass has, and the composition may really crystallise or unmix.", "caution": "Some of these results are doubtful; see the notes after them.", "cells": 6, "density": {"method": "The volume that VASP's r²SCAN+rVV10 gave after the learned potential's quench.", "known_error": "It was 4% from the measured density (root mean square) in 45 oxide glasses and dense films.", "g_per_cm3": 2.61}, "thermal_conductivity": {"method": "Calculated by the harmonic theory of Allen and Feldman, in r²SCAN+rVV10 without spin, by our plane-wave PAW DFT code. That relaxed each cell's atoms again at its volume, to 0.003 eV/Å, and found its force constants by perturbation theory, at 500 eV and Γ. They were interpolated to 4×4×4 wavevectors, with the long-ranged forces of the Born charges. A mode's diffusivity sums its couplings to the others by the heat flux, and we gave that sum's delta function a Gaussian's standard deviation of 1.4 to 1.5 meV, which is four spacings of the lower half of the modes. The modes have Bose–Einstein statistics, and the structure is frozen at every temperature. Anharmonicity, the long free paths of sound waves, any electrons' heat and a film's interfaces are left out.", "known_error": "It usually reads low, and it failed its check on films. For about 55 bulk oxide glasses at room temperature, it gave a median 0.8 of the measured value, and 0.65 to 1.1 for eight in ten. About a quarter of those were measured as diffusivities, which we multiplied by our own heat capacities. For 19 oxide and nitride films the median was 0.8 too, but that range was 0.5 to 1.6, and it predicted the changes between one laboratory's films no better than assuming none. In–Zn and In–Ga–Zn oxides read 0.45 to 0.75, and no oxide of Hf or Zr could be checked. Other temperatures are nearly unchecked, and the cold values can be much lower still, as Si₃N₄'s was at 100 K.", "numerical_tests": "In tests on three to fourteen oxide cells each, other k-points, a higher cutoff or HSE06 moved the value at 300 K by under 2%. Twice the atoms moved Al₂O₃'s by 2%, and SiO₂'s by −1 ± 8%. VASP's force constants, with our own sum, agreed within 3% in two cells.", "at_300_k_w_per_m_k": 0.789, "its_standard_error_over_the_cells": 0.02, "by_cell_at_300_k_w_per_m_k": {"1": 0.784, "2": 0.834, "3": 0.795, "4": 0.748, "5": 0.832, "6": 0.743}, "thermal_diffusivity_at_300_k_mm2_per_s": 0.405, "by_temperature_w_per_m_k": {"100 K": 0.416, "150 K": 0.566, "200 K": 0.666, "250 K": 0.737, "300 K": 0.789, "400 K": 0.861, "500 K": 0.906, "600 K": 0.936}}, "minimum_thermal_conductivity": {"method": "Cahill and Pohl's formula, for comparison, with the speeds of sound from Voigt's averages of VASP's r²SCAN+rVV10 elastic constants. For those a learned potential proposed how the ions follow a strain.", "known_error": "For about 75 oxides and nitrides, the value at 300 K was a median 1.0 times the measured one, and 0.7 to 1.6 for eight in ten. Such cells' Young's moduli average about a fifth under the measured ones, so the speeds are probably a tenth low.", "longitudinal_and_transverse_speeds_km_per_s": [6.05, 3.33], "at_300_k_w_per_m_k": 1.1, "at_high_temperature_w_per_m_k": 1.3}, "thermodynamics": {"method": "Our harmonic sums over the same r²SCAN+rVV10 modes of our DFT code, at constant volume.", "known_error": "They weren't checked against measurements. They leave out anharmonicity, expansion, the glass transition and the configurational entropy.", "heat_capacity_j_per_g_k": {"100 K": 0.283, "150 K": 0.436, "200 K": 0.56, "250 K": 0.663, "300 K": 0.748, "400 K": 0.876, "500 K": 0.963, "600 K": 1.02}, "vibrational_entropy_at_300_k_j_per_k_and_mole_of_atoms": 15.1, "zero_point_energy_mev_per_atom": 99.6}, "vibrations": {"method": "Our sums over the same harmonic r²SCAN+rVV10 modes and Allen–Feldman diffusivities of our DFT code, with the cells pooled. A participation ratio is 1 where all atoms share a mode's energy equally.", "known_error": "They weren't checked against measurements. In four cells of various glasses, VASP's wavenumbers agreed within about 5 cm⁻¹ (root mean square). So small a cell describes the lowest band poorly, and overstates a localised mode's participation ratio.", "columns": ["per cent of the modes", "their mean diffusivity in mm²/s", "per cent of the conductivity at 300 K", "their mean participation ratio at Γ", "per cent of the infrared intensity at Γ, by the Born charges of every cell"], "by_wavenumber_per_cm": {"0 to 100": [5.8, 0.805, 18.6, 0.34, 0.5], "100 to 200": [14.3, 0.572, 31.4, 0.37, 2.4], "200 to 300": [13.7, 0.43, 21.0, 0.39, 4.2], "300 to 400": [11.5, 0.312, 11.5, 0.42, 4.6], "400 to 500": [11.0, 0.285, 8.6, 0.41, 7.3], "500 to 600": [6.9, 0.191, 3.1, 0.33, 4.9], "600 to 700": [5.8, 0.174, 1.9, 0.26, 3.0], "700 to 800": [5.6, 0.155, 1.3, 0.24, 5.4], "800 to 900": [4.1, 0.109, 0.5, 0.15, 7.6], "900 to 1000": [6.6, 0.142, 0.8, 0.16, 19.2], "1000 to 1100": [6.8, 0.186, 0.8, 0.18, 16.0], "1100 to 1200": [3.3, 0.18, 0.3, 0.1, 8.0], "1200 to 1300": [1.7, 0.117, 0.1, 0.07, 5.5], "1300 to 1400": [1.3, 0.109, 0.0, 0.05, 4.1], "1400 to 1500": [1.2, 0.104, 0.0, 0.04, 5.1], "1500 to 1600": [0.3, 0.05, 0.0, 0.03, 1.5], "1800 to 1900": [0.1, 0.038, 0.0, 0.02, 0.4], "1900 to 2000": [0.1, 0.03, 0.0, 0.02, 0.3]}}, "dielectric_response": {"method": "Perturbation theory in r²SCAN+rVV10 by our DFT code, on a shifted 2×2×2 mesh, with the ions' part from the harmonic modes at Γ. One soft mode can dominate that part in a cell, so these are medians over every cell.", "known_error": "These weren't themselves checked against measurements. In 356 oxide cells both constants were a median 2% above those of a method in VASP, whose static constant erred by about 25% against measured oxides. That one was 1.6 to 1.8 times too high for five of nine films with much La or Zr, and only 0.4 to 0.6 of the four highest measured constants, those of Nb₂O₅, SrTa₂O₆, LaLuO₃ and a bismuth borate.", "electronic_dielectric_constant": 2.65, "static_dielectric_constant": 7.45, "mean_born_charges_e": {"B": 2.09, "Ca": 2.37, "N": -2.02, "O": -1.75, "Si": 3.14}}, "notes_on_the_results": {"caution": ["In these cells, as last relaxed in r²SCAN+rVV10 by our DFT code, boron has only two neighbours within 2 Å at 2 of 50 sites. The learned potential's fast quench often leaves such atoms, which a real glass needn't have. In r²SCAN+rVV10, cells with them typically have a harmonic mode at 1,800 to 2,100 cm⁻¹, which cells without them lack."]}, "run_times": ["r²SCAN+rVV10 relaxation, perturbation theory with a field and Allen–Feldman sums in our DFT code, 6 runs (98 to 100 atoms): 329 to 463 s each on 16 vCPUs (AMD EPYC)."]}